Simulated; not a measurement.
{"formula": "CsHSO4", "space_group": "P2_1/c", "property": "relaxed structure and formation energy", "method": {"name": "r²SCAN", "program": "dft", "known_error": "On oxides and halides in our tests, it missed measured formation enthalpies by 0.07 eV per atom and volumes by 1% on average. Its competing phases and elements may have used any of our builds. Put on one zero, their energies agreed within 0.13 meV per atom in nine of ten, but about one magnetic run in fifty ended in another state."}, "notes": ["A learned potential took the relaxation's first steps, and DFT finished it. No distortion of lower symmetry was looked for, except any that an order of spins or orbitals brings, so the crystal may be unstable against one.", "The hull is built from a list of measured and predicted phases of these elements, in the same method. Most of those were relaxed by a learned potential and then loosely by DFT, which in a few left the potential's cell as it was.", "A label such as O1 counts that element's sites, in the structure's order.", "The formation energy is relative to bcc Cs, H₂ molecules, orthorhombic S₈ and O₂ molecules.", "The gap in r²SCAN is typically 20 to 30% too narrow, by our tests."], "structure": {"cell": {"a": 7.634, "b": 8.083, "c": 7.823, "beta": 105.03}, "sites": [["Cs", "4e", 0.2147, 0.1255, 0.1867], ["H", "4e", 0.3562, 0.6486, 0.9892], ["S", "4e", 0.2486, 0.638, 0.2184], ["O", "4e", 0.098, 0.7406, 0.1237], ["O", "4e", 0.1956, 0.0055, 0.8041], ["O", "4e", 0.3408, 0.5616, 0.0767], ["O", "4e", 0.3922, 0.7368, 0.3374]], "relaxed_in": "r²SCAN", "before_relaxation": {"source": "a calculated one from the Materials Project", "space_group": "P2_1/c", "cell": {"a": 7.581, "b": 8.014, "c": 7.733, "beta": 105.65}, "sites": [["Cs", "4e", 0.2177, 0.1263, 0.189], ["H", "4e", 0.3547, 0.6504, 0.9864], ["S", "4e", 0.2463, 0.6382, 0.2185], ["O", "4e", 0.0942, 0.7405, 0.1226], ["O", "4e", 0.1951, 0.0053, 0.806], ["O", "4e", 0.3389, 0.5629, 0.0771], ["O", "4e", 0.3904, 0.7388, 0.3394]]}}, "values": {"formation_energy_eV_per_atom": -1.67, "energy_above_hull_meV_per_atom": 0, "cohesive_energy_eV_per_atom": 4.15, "band_gap_eV": 6.24, "gap_is_direct": true, "least_direct_gap_eV": 6.24, "density_g_per_cm3": 3.28, "volume_Å3_per_atom": 16.65, "magnetic_order": "none", "dimensions_of_bonding": 3, "is_polar": false, "nearest_neighbours_Å": {"H–O": 1.01, "S–O": 1.45, "Cs–O": 3.11}, "neighbours": {"Cs": "10 O at 3.11 to 3.50 Å [1 more O at 3.81 Å]", "H": "1 O at 1.01 Å, facing 1 O at 1.59 Å (O–H···O 171°)", "S": "4 O (2 at 1.45, 1 at 1.48 and 1 at 1.58 Å)", "O1 and O2": "1 S at 1.45 Å and 3 Cs at 3.11 to 3.33 Å", "O3": "1 H at 1.01 Å, 1 S at 1.58 Å and 2 Cs at 3.32 and 3.46 Å", "O4": "1 S at 1.48 Å and 2 Cs at 3.18 and 3.50 Å"}, "shortest_distances_of_other_pairs_Å": {"Cs–S": 3.8}, "lowest_mixture_of_other_formulas": [{"formula": "Cs3(HSO4)(SO4)", "space_group": "Cm", "share_of_atoms": 0.5, "formation_energy_eV_per_atom": -1.859, "structure_is_by_analogy": true}, {"formula": "Cs(H2SO4)(HSO4)", "space_group": "P2_1/c", "share_of_atoms": 0.5, "formation_energy_eV_per_atom": -1.453, "structure_is_from": "the Materials Project"}], "energy_above_that_mixture_meV_per_atom": -14}, "measured": ["Measured: density 3.352 g/cm³ (289 K).", "Measured: density 3.35 g/cm³.", "Measured: formation enthalpy -1158.1 kJ/mol (298 K).", "Measured: formation enthalpy -1158.1 kJ/mol, or -1.7147 eV/atom (298 K).", "Measured: volume 16.34 Å³/atom (diffraction).", "Measured: volume 16.31 Å³/atom (diffraction)."], "notes_on_the_results": {"notes": ["Another structure of this formula, one from the Materials Project in space group P2_1/c too, lies 4 meV per atom below the crystal, which counts as a tie, and has nearly the same volume.", "No moments survive from a start with parallel spins.", "The band gap is direct, at Γ. The valence bands are as high at the zone-boundary point k = (0.5, 0.5, −0.5), to within 0.01 eV. Here k is in the reciprocal axes of the conventional cell."]}, "run_times": {"relaxation_and_ground_state": ["The learned potential PET-MAD, first guess at the structure, which DFT may not use (28 atoms): 17 s on 4 vCPUs (AMD EPYC).", "r²SCAN single point, 2 runs (28 atoms): 10 s (90 k-points) and 11 s (3×3×3 k-mesh, spin-polarised) on 16 vCPUs (AMD EPYC).", "r²SCAN relaxation (28 atoms, 3×3×3 k-mesh, 8 steps): 11 s on 16 vCPUs (AMD EPYC).", "r²SCAN single point with band energies, 2 runs (28 atoms, 3×3×3 k-mesh): 10 s (bands at 20 k-points) and 18 s (bands at 81 k-points) on 16 vCPUs (AMD EPYC).", "Together these used 17 vCPU-minutes."]}}